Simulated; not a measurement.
{"film": "amorphous In–Ga–Zn oxide (In:Ga:Zn = 1:4:1)", "defect": "one added F", "series": "Added F atoms in amorphous In–Ga–Zn oxide (In:Ga:Zn = 1:4:1), from site to site", "method": "Plane-wave PAW DFT in our DFT code, at the one k-point (¼, ¼, ¼) and at the film's own fixed lattice. r²SCAN found the structures, with the middle of a smooth cutoff at 330 eV in the searches and then at 540 eV. HSE06, DD-PBE0 and HISS are single points at those structures, at 510 eV. DD-PBE0 has 1/ε∞ = 0.294 of exact exchange, by the film's calculated ε∞, and HISS is a double range-separated hybrid. An even number of electrons was relaxed without spin, and then tested for a lower magnetic state in r²SCAN, but not in the hybrids. \"HSE06, relaxed\" is no single point, but has each structure converged again in HSE06. At each charge DFT relaxed starting structures about the site. Where a first round of those gave a form of the wanted sort, with an even number of electrons, a learned potential proposed more. The lowest form of that sort was taken, which needn't be the lowest in the cell. Where hops were searched, it then settled, step by step, into any lower minimum that it reaches with its charge kept, either over less than 0.2 eV or, if that minimum is no hop away, by a way no higher than its lowest hop. The film wasn't annealed about it. Only the ion F⁻ was searched, between the film's atoms or in the place of an O that it pushes out. The first starts lay within about 3.5 Å of the chosen O, and were followed wherever they relaxed to. A formation energy has the Fermi level at the same method's conduction edge, counts F from ½F₂ at rest, and has Kumagai and Oba's correction for a charge's images. The edges are from a 2×2×2 mesh through Γ. Electrons that spread over more than a quarter of the atoms are the band's, and give no value. Atoms' charges and spins, lengths and harmonic wavenumbers are r²SCAN's, the last with all but the defect's own atoms held. A free energy adds the ideal gases, those atoms' modes and an O₂'s spin states, less the chosen O's three modes for each O of the film that those atoms include or replace, and no other change in the film's vibrations or edges. To see whether the glass itself had relaxed, each of r²SCAN's forms was undone and relaxed, which can miss a gain. A form one hop away wasn't, and may include one. It's the end of a hop that was recorded, and others may end lower. In, Ga and Zn count as bonded to O, F or N within 2.65, 2.35 and 2.5 Å, and to Cl within 0.35 more. Two anions are bonded within 2.1 Å, or 2.3 with Cl. A metal's count of O leaves out an added O₂. Its bond to O is broken or made if it passes that length by 0.15 Å on both sides. Coordinates are in Å from the middle of the defect's anions, or from the O that has most of a lone hole, as are a form's distances to the chosen site and to other forms. The film's change leaves out any atom that is added or taken out, with its bonds.", "film's_making": "The film is modelled by 8 cubic, periodic and stoichiometric cells of 174 atoms, with no surface and no hydrogen of their own. A learned potential cooled each from a melt, at 10 K/ps from 1,900 to 700 K, at no pressure. r²SCAN relaxed the cells to zero pressure, though a cube keeps a shear stress of about 1 GPa, and aged them: it put a vacancy (neutral, and +2) or a proton at each O, or a hydride beside each metal atom, relaxed, undid that and relaxed again, and kept any form that was over 0.04 eV lower with no O–O or metal–metal bond. A wider search can still find lower ones. A sputtered or ALD film isn't made so, and its structure may differ.", "known_errors": "At 30 sites of ten such defects in three compositions, r²SCAN's search was repeated with up to twice the starts and other random shakes. Of their 55 forms, 51 kept their energy within 0.05 eV. The other four differed by 0.3 to 0.5 eV (20 to 35% of r²SCAN's mean gap), two each way, so a search can miss a lower form. In cells four times as large, relaxed again in r²SCAN at the lower cutoff and with no new search, 55 formation energies moved by 0.13 eV, and 39 levels by 0.12 (root mean squares; both about 9% of that gap). Those of charged added O, of two holes and of two trapped electrons moved by up to 0.5. At the same structures, 16 r²SCAN levels differed in VASP by 0.04 eV, and 47 formation energies by 0.08 (root mean squares; 3 and 6% of that gap).", "lab_check": "No energy or level of this defect in an amorphous film was compared with a measurement, so those and their trends with composition are unchecked. In crystals, the enthalpies of making ZnF₂ and GaF₃ from their metals' oxides and F₂, with O₂ given off, were compared with measured ones, at 298 K and with r²SCAN's harmonic modes. HSE06's were 2.5% off (0.05 eV for each F; a root mean square), within our bar of 0.2 eV, r²SCAN's and DD-PBE0's 3%, and HISS's 6%. HSE06's gap of amorphous InGaZnO₄ is 21% under measured ones, and DD-PBE0's and HISS's are 8 to 9% over.", "cell": {"atoms": "In12 Ga48 Zn12 O102", "side_Å": 12.82, "film's_density_g/cm³": 5.53}, "site": "cell 2, site 112, an O that was chosen at random, apart from its cell's others", "cell's_gap_eV": {"r²SCAN": 1.83, "HSE06": 2.99, "DD-PBE0": 4.13, "HISS": 3.94, "HSE06, relaxed": 3.02}, "calculated_static_permittivity_in_the_correction": 11.9, "charges": [{"charge": "−1", "starting_structures": "45", "it_is": "a fluoride ion", "its_anions": [{"atom": "F", "its_metals_(and_how_many_O_each_has)": "Ga at 1.91 Å (4 O), Ga at 2.09 Å (5 O)", "Bader_charge_e": -0.8}], "from_the_chosen_site_Å": 2.07, "film's_change": {"furthest_move": "O by 0.57 Å", "move_over_0.5_Å": "2 O", "bonds_broken": "1 Ga–O and 1 Zn–O"}, "atoms_within_3.5_Å_xyz": "F 0.00 0.00 0.00; Ga 1.73 0.58 -0.55; Ga -1.73 0.87 0.78; O 2.15 -1.42 -0.04; O -1.51 1.98 -0.71; O -1.67 -0.61 1.95; O 1.57 0.47 2.16; O 1.24 2.49 -0.24; O -2.68 -0.35 -0.71; O 1.63 0.42 -2.36; Ga 1.00 -2.81 0.51; O -0.65 -2.96 -0.32; In 0.09 -0.62 3.04; O -1.02 -0.36 -2.92; O -0.83 2.19 2.09; In -1.72 -1.96 -1.78; Zn 1.20 2.34 1.79; Ga -2.41 0.96 -2.10; Ga -0.20 3.07 -1.38; Ga 0.74 -0.92 -3.25", "its_own_atoms'_wavenumbers_cm⁻¹": [429, 284, 214], "formation_energy_eV": {"r²SCAN": -3.48, "HSE06": -3.48, "DD-PBE0": -4.04, "HISS": -4.18, "HSE06, relaxed": -3.51}, "of_which_the_images'_correction_in_r²SCAN_eV": 0.12, "to_add_for_a_free_energy_eV": {"against": "1 bar of F₂", "100 °C": 0.33}}], "note_on_the_runs": "A run of rough relaxations has up to four, with the time of all and the steps of the longest.", "run_times": ["rough r²SCAN relaxations of a search, in our DFT code, 13 runs (174 to 175 atoms): 100 to 1,607 s each on 4 vCPUs (AMD EPYC, Intel Xeon).", "relaxations with a learned potential, and not DFT (175 atoms): 7 s on one shared H100.", "r²SCAN relaxation and single point, in our DFT code, 2 runs (174 to 175 atoms): 178 to 322 s each on 8 vCPUs (AMD EPYC, Intel Xeon).", "single points in HSE06, DD-PBE0, HISS, with the search for lower states, in our DFT code, 2 runs (174 to 175 atoms): 40 to 41 s each on one H100.", "HSE06 relaxation and single point, in our DFT code, 2 runs (174 to 175 atoms): 23 s each on one H100.", "r²SCAN force constants by finite differences, in our DFT code, 2 runs (174 to 175 atoms): 289 to 569 s each on 8 vCPUs (Intel Xeon).", "the molecule F₂ in each method, with its modes, in our DFT code (2 atoms): 341 s on 8 vCPUs (Intel Xeon).", "rough r²SCAN relaxations of a search, in our DFT code (174 atoms): 54 s on 8 vCPUs (AMD EPYC).", "single points in r²SCAN, HSE06, DD-PBE0, HISS, with the search for lower states, in our DFT code (174 atoms): 160 s on one H100.", "single points in HSE06, with the search for lower states, in our DFT code (174 atoms): 41 s on one H100."]}